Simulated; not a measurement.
{"formula": "LaScPt2Ga2", "space_group": "P-3m1", "property": "orbital make-up of the electronic states", "method": {"name": "r²SCAN, with Löwdin's projections of the states", "program": "our DFT code", "known_error": "In our tests on 61 crystals, our DFT code and VASP agreed within 0.05 eV on a centre and 1 point on a share nine times in ten, but another choice of orbitals often changes a share by 10 to 60% of itself, and typically moves a centre by 0.1 eV, or by 0.3 for an early metal's d and 0.7 for a metal's p."}, "notes": ["Our DFT code projects the states on free atoms' orbitals, made orthogonal by Löwdin's method, and our own script averages over energy, so counts and shares are approximate.", "A shell's centre is the mean energy of the middle 80% of its filled states, over all its element's atoms, and its marks are the means around their 10% and 90% points. Its count includes its share of the bonds, so a formally empty shell has one too.", "Energies are from the Fermi level, and states are counted down to −12 eV, or −17 for La 5d, Sc 3d, Ga 4s and Ga 4p. A shell may have gaps between its marks, so its centre is a mean and needn't be a level. Weight in a distant band can pull a mark far out, and the centre too.", "Densities of states are of both spins, and are converged to about 5%, except beside narrow peaks and in dips. Those at the Fermi level are averaged over about 0.1 eV, so beside a steep edge they take in its tail.", "The rest of the states lies in shells that aren't named, such as most elements' outer s, or in no orbital, as between the atoms. Most metals' empty p shells aren't projected on, so their neighbours' counts and shares take in part of that weight.", "The d shells of La and Sc are wide enough to take in part of the neighbours' states, so their weight in the filled states and at the Fermi level can be too high.", "The f shell of La is empty in the free atom, so its count is mixed in from other states, and its weight in the filled states and at the Fermi level depends much on the projection.", "These states are calculated without spin–orbit coupling, which would split Pt 5d."], "structure": {"cell": {"a": 4.427, "c": 7.053}, "sites": [["La", "1a", 0, 0, 0], ["Sc", "1b", 0, 0, 0.5], ["Pt", "2d", "1/3", "2/3", 0.2982], ["Ga", "2d", "1/3", "2/3", 0.6969]], "relaxed_in": "r²SCAN", "starting_structure": "a calculated one from the Alexandria database"}, "values": {"filled_shells": {"La 5d": {"electrons_per_atom": 2.0, "centre_eV": -2.48, "lower_mark_eV": -6.2, "upper_mark_eV": -0.3}, "La 4f": {"electrons_per_atom": 0.2, "centre_eV": -1.69, "lower_mark_eV": -4.3, "upper_mark_eV": -0.2}, "Sc 3d": {"electrons_per_atom": 1.8, "centre_eV": -2.43, "lower_mark_eV": -6.3, "upper_mark_eV": -0.3}, "Pt 5d": {"electrons_per_atom": 8.9, "centre_eV": -3.54, "lower_mark_eV": -4.9, "upper_mark_eV": -2.4}, "Ga 4s": {"electrons_per_atom": 1.2, "centre_eV": -6.67, "lower_mark_eV": -8.5, "upper_mark_eV": -1.9}, "Ga 4p": {"electrons_per_atom": 2.3, "centre_eV": -2.76, "lower_mark_eV": -5.6, "upper_mark_eV": -0.3}}, "states_at_the_fermi_level_per_eV_per_atom": 0.56, "mean_states_per_eV_per_atom_in_ranges_from_the_fermi_level": {"−1.5 to 0 eV": 0.52, "−0.3 to 0 eV": 0.6, "0 to 0.3 eV": 0.6, "0 to 1.5 eV": 0.57}, "shares_at_the_fermi_level_percent": {"Ga 4p": 38, "Sc 3d": 19, "La 5d": 19, "Pt 5d": 13, "La 4f": 3, "Ga 4s": 1, "the rest": 8}, "states_at_the_fermi_level_per_eV_per_atom_of_its_element": {"La 5d": 0.63, "La 4f": 0.099, "Sc 3d": 0.64, "Pt 5d": 0.22, "Ga 4s": 0.022, "Ga 4p": 0.64}}, "ground_state": {"method": "r²SCAN", "program": "our DFT code", "energy_above_hull_meV_per_atom": 0, "magnetic_order": "none"}, "notes_on_the_results": {"notes": ["Within 1.5 eV of the Fermi level the density of states, per eV and atom and averaged over about 0.1 eV, is highest (0.79) at +1.40 eV. Within 1.5 eV of the Fermi level it is lowest (0.23) at the lower end of that range."]}, "run_times": {"this_property": ["Our DFT code, r²SCAN single point with density of states (6 atoms, 405 k-points, 2,890-point k-mesh for the density of states): 12 s on 16 vCPUs (AMD EPYC)."]}}